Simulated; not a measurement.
{"step": "Zn(C2H5)2* + MoO2F2* → Zn(C2H5)2F* + MoO2F*", "face": "Mo(110)", "about": "Part of a network of reactions for the thermal atomic layer deposition of Mo on itself. The slab was cut from the crystal at rev-vdW-DF2's lattice (a = 3.149 Å), and is 6.7 Å thick, with its lowest 50% of atoms held. In rev-vdW-DF2's tests of this slab with Cl, CO and an adatom, a finer k-mesh than the energies' moved an energy of adsorption by up to 0.03 eV (1.5%), a wider cell (where the site was the same) by 0.02 eV (0.8%), and more held layers by 0.02 eV (0.9%), where the percentages are of those energies' mean size. ", "method": "Plane-wave PAW DFT in our DFT code. rev-vdW-DF2 made the structures and vibrations, from starts that learned potentials proposed, and r²SCAN+rVV10, optB88-vdW and RPBE are single points on those structures. optB88-vdW is close kin to rev-vdW-DF2, so their agreement shows little, and RPBE has no dispersion, so it binds large fragments too weakly. A star marks what is adsorbed. Each fragment is alone in its cell on a clean face, where a film that grows is crowded and rough. Energies are electronic, with no zero-point energy unless they say so. The slab is Mo100, with its lowest 50 atoms held, in a cell of 1.75 nm² by 25 Å, with a dipole correction. Its k-mesh is 2×2 shifted for structures and 3×3 for energies, which are extrapolated from a Gaussian smearing of 0.2 eV. Each energy had a search for lower electronic states. rev-vdW-DF2's also tested for a magnet, and the other methods have spin only where it found one. Wavenumbers are with the slab held still, so by the reduced mass the stretch of a bond to one of its atoms is too low, by up to about half where that atom is much the lighter. Reactants and products are each at their lowest found, and apart, from runs that aren't among those timed here. For a metal complex that any cycle doses, a whole silane, H2, O2, O3 and N2O, that is only among the forms in which it lands from the gas. Atoms count as bonded within 1.22 times the sum of their covalent radii plus 0.1 Å, and hollows of different stacking aren't told apart.", "search": "The learned potential PET-MAD began 18 scans and 40 guesses with the bonds half made, and refined the lowest, which it also tried at 24 other places. Another learned potential climbed from 32 copies of the lowest tops. DFT tried 2 of the lowest paths, and a lower one may exist. Moves between sites and conformers are taken to be faster than the step. One calculator jumped between all these structures, which is the likely cause of any warning on its trajectory's energy.", "known_errors": ["Against 15 barriers of small molecules on Ru, Rh, Ir and NiAl, derived from measurements (three are those of functionals that match molecular beams, one of them RPBE), the mean absolute error was 0.41 eV (46% of the mean size) in rev-vdW-DF2, 0.50 (55%) in r²SCAN+rVV10, 0.35 (39%) in optB88-vdW and 0.16 (18%) in RPBE. On average rev-vdW-DF2 put the 7 from the gas 0.56 eV (77%) too low, the 5 splittings on the surface 0.29 eV (31%) too low and the 3 recombinations 0.28 eV (22%) too high. In rev-vdW-DF2, 29 differences between them of over 0.2 eV (0.87 on average) were 58% off, and 86% had the right sign. So rev-vdW-DF2 missed our pass mark (0.2 eV and 25%, with differences under 50% off and 85% right in sign). RPBE met it. Trends between faces are barely tested. No measured case had a halogen, a precursor or a large ligand, or was on Mo or a silicide.", "In all 26 whole reactions that were checked against tabulated enthalpies (of metal halides, carbonyls and RuO₄), all four methods put the way from the gaseous precursor to the film too far uphill, by a mean 1.6 to 1.9 eV a molecule (47% to 57% of the mean size). Their spread doesn't show this error, and how it's shared among the steps is unknown.", "A random 162 steps were searched again on PET-MAD alone, about three times as hard and from another seed. In rev-vdW-DF2 its top was over 0.1 eV lower (about 14% of a typical barrier) in 24, and that much higher in 11. Only 10 of the lower ones were converged saddles that lead to the products, and those were at most 0.5 eV lower.", "As a test of the program alone, VASP made r²SCAN+rVV10 single points on the same structures for 1099 steps of smaller fragments without spin. Its barriers differed from our DFT code's by a mean 0.004 eV (0.6% of their mean size), and by at most 0.03."], "outcome": "On the lowest proposed path DFT couldn't converge this step's saddle, so the barrier is only an estimate, which may be too high or too low. The top is no stationary point: DFT relaxed it with its reacting coordinates held where PET-MAD's path was highest, and with springs on any other bond within the adsorbate that was about to part. Its distances from the slab were held too, as a first relaxation slid away from that point or was otherwise unsound. ", "reaction_energy_eV": {"rev-vdW-DF2": -0.05, "r²SCAN+rVV10": -0.14, "optB88-vdW": -0.02, "RPBE": 0.23, "range": "0.37 eV, 336% of their mean size (0.12 eV without RPBE)", "signs": "differ, but only by RPBE's"}, "in_rev-vdW-DF2": {"apart": {"Zn(C2H5)2*": "Zn to 4 Mo; C to 1 Mo; H to 1 Mo", "MoO2F2*": "Mo to 4 Mo; O to 3 Mo (×2)", "MoO2F*": "Mo to 4 Mo; O to 3 Mo (×2)", "Zn(C2H5)2F*": "Zn to 3 Mo; C to 1 Mo (×2); F to 1 Mo"}, "at_the_top": {"bonds_to_the_slab_Å": {"Zn1–Mo(s)": [2.6, 2.6, 2.94, 3.17], "C2–Mo(s)": [2.61], "Mo16–Mo(s)": [2.38, 2.8, 3.03, 3.08], "F17–Mo(s)": [2.06], "O19–Mo(s)": [2.04, 2.25], "O20–Mo(s)": [2.06, 2.2]}, "own_bonds_Å": {"Zn1–C2": 2.02, "C2–C5": 1.53, "Zn1–C9": 2.01, "C9–C12": 1.53, "Mo16–F18": 1.89, "Mo16–O19": 1.93, "Mo16–O20": 1.94}, "bader_charge_e": -2.19, "bader_charges_e": {"Zn1": 0.49, "C2": -0.37, "C5": 0.03, "C9": -0.34, "C12": 0.04, "Mo16": 1.49, "F17": -0.72, "F18": -0.63, "O19": -1.06, "O20": -1.05}, "work_function_eV": {"clean": 4.84, "with_it": 4.7}, "d_band_centre_of_the_bonded_atoms_when_clean_eV": -0.2, "largest_move_of_a_slab_atom_Å": 0.14, "wavenumbers_cm-1": "77i 37 44 53 62 64 76 87 96 104 113 120 124 136 142 160 175 220 222 227 239 245 373 404 414 426 455 493 530 535 552 620 878 891 930 932 972 976 1143 1143 1183 1191 1334 1336 1352 1354 1428 1430 1434 1435 2654 2664 2908 2924 2926 2935 2964 2986 2986 3023"}}, "notes": ["Whatever has over nine atoms other than H is in a wider cell than the rest. Each energy is taken against its own cell's clean slab."], "run_times": ["a search for a fragment's poses with the learned potential PET-MAD (115 atoms): 2,025 s on 16 vCPUs (Intel Xeon).", "a search for a step's saddles with the learned potential PET-MAD (120 atoms): 2,955 s on 16 vCPUs (Intel Xeon).", "rev-vdW-DF2 search for a saddle and its ends in our DFT code, with the learned potential PET-MAD choosing the steps, 2 runs (120 atoms): 4,775 to 5,013 s each on 16 vCPUs (AMD EPYC, Intel Xeon).", "rev-vdW-DF2 relaxation of a slab in our DFT code (100 atoms): 112 s on 16 vCPUs (AMD EPYC).", "rev-vdW-DF2 single point on a slab in our DFT code, with a search for lower electronic states, 2 runs (100 atoms): 64 to 610 s each on 16 vCPUs (AMD EPYC).", "r²SCAN+rVV10 single point on a slab in our DFT code, with a search for lower electronic states, 2 runs (100 to 120 atoms): 253 to 491 s each on 16 vCPUs (AMD EPYC).", "optB88-vdW single point on a slab in our DFT code, with a search for lower electronic states, 2 runs (100 to 120 atoms): 78 to 145 s each on 16 vCPUs (AMD EPYC).", "RPBE single point on a slab in our DFT code, with a search for lower electronic states, 2 runs (100 to 120 atoms): 63 to 326 s each on 16 vCPUs (AMD EPYC, Intel Xeon).", "searches for saddles and their ends with a learned potential, and not DFT (120 atoms): 36 s on one shared H100.", "rev-vdW-DF2 relaxation of a held top in our DFT code, with the learned potential PET-MAD choosing the steps (120 atoms): 486 s on 16 vCPUs (Intel Xeon).", "a run of our DFT code that needed more memory (120 atoms): 322 s on 16 vCPUs (AMD EPYC).", "rev-vdW-DF2 single point on a slab in our DFT code, with a search for lower electronic states (120 atoms): 572 s on 32 vCPUs (Intel Xeon).", "rev-vdW-DF2 force constants of an adsorbate by finite differences in our DFT code, 4 runs (120 atoms): 1,307 to 2,052 s each on 16 vCPUs (AMD EPYC, Intel Xeon)."]}